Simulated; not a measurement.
{"formula": "Ti2NbZn", "space_group": "I4/mmm", "property": "magnetic ground state among collinear orders", "method": {"name": "r²SCAN", "program": "dft", "known_error": "On metals with no moment on V to Ni or in an f shell in our tests, it told rightly whether a magnet has a net moment or is an antiferromagnet in 4 of 7, gave moments to 7 of 18 that have no magnetic order, and made weak magnets' moments several times too large. Its competing phases and elements may have used any of our builds. Put on one zero, their energies agreed within 0.13 meV per atom in nine of ten, but about one magnetic run in fifty ended in another state."}, "notes": ["The moments are spins alone, and a site's is that within a sphere whose radius is about 0.4 of its atom's shortest bond.", "The polarisation is averaged over about 0.1 eV."], "caution": "Some of these results are doubtful; see the notes after them.", "values": {"magnetic_order": "ferromagnetic", "kind_of_order_is_decided_in_this_method": false, "net_moment_μB_per_formula_unit": 0.66, "magnetisation_T": 0.12, "site_moments_μB": {"Ti": 0.32, "Nb": -0.13}, "spin_polarisation_at_fermi_level_percent": 11, "list_of_orders": [{"order": "parallel spins", "energy_meV_per_magnetic_atom": 0}, {"order": "spins opposed in half of the Ti–Ti pairs at 2.80 Å", "energy_meV_per_magnetic_atom": 1.3}, {"order": "no moments", "energy_meV_per_magnetic_atom": 4.4}]}, "structure": {"cell": {"a": 3.967, "c": 8.346}, "sites": [["Ti", "4d", 0, 0.5, 0.25], ["Nb", "2a", 0, 0, 0], ["Zn", "2b", 0, 0, 0.5]], "relaxed_in": "r²SCAN", "starting_structure": "a calculated one, made by putting other elements into a structure from the Materials Project or the Crystallography Open Database and relaxing it with the learned potential PET-OMat"}, "ground_state": {"method": "r²SCAN", "program": "dft", "energy_above_hull_meV_per_atom": 55}, "notes_on_the_results": {"notes": ["By their coarse meshes of k-points, the list's energies can be several meV off.", "The magnetic order is undecided, since the lowest states are too close to rank with confidence. One of them has opposed spins and no net moment, and the values are for another. DFT often gives a metal weak moments that the real one lacks, so this one's may not be real.", "No state is clearly lower than this one, of those found from nine collinear starts. The list's distances and energies, per Ti, are from rougher runs with fewer k-points, on the structure relaxed from parallel spins. With the two compared states relaxed and with the full k-points, the best other state lies 0.2 meV per Ti lower. That is so slight that parallel spins are shown by convention."]}}